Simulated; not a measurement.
{"property": "XPS core-level shifts at a defect", "host": "zinc-blende GaAs", "formula": "GaAs", "space_group": "F-43m", "defect": "Mg on a site of Ga next to Se on a site of As", "symbol": "Mg_Ga–Se_As(0)", "charge": 0, "series": ["Core-level shifts of Mg in zinc-blende GaAs", "Core-level shifts of Se in zinc-blende GaAs", "Core-level shifts of the host's atoms around a guest on a site of Ga next to Se on a site of As in zinc-blende GaAs"], "method": "Every value is calculated by DFT, and not measured, in the plane-wave PAW program VASP 6.6.1. The cell has 216 sites, on a lattice from r²SCAN in our DFT code, with one mean-value k-point, a cutoff of 410 eV, a finer grid for the density than usual and the PAW files As_GW, Ga_GW, Mg_GW and Se_GW. The start is the lowest state of this charge in an earlier search of many sites, shapes and spins, in r²SCAN and HSE06. Its relaxation is in the meta-GGA r²SCAN, as a closed shell. That state's bonds, charges and core levels are used to choose at most three atoms, within 5.5 Å of the defect. On that structure, r²SCAN, the screened hybrid HSE06 and the GGA PBEsol give each one's binding energy as the difference of two total energies (ΔSCF), without and with a whole core hole. Its electron leaves the cell, the valence electrons relax, and the atoms and the other core electrons are held. The hole has no spin, and there is no spin–orbit coupling. Such an energy holds a constant of the PAW file, so only its shift is given, from a reference in the same supercell. Our own code aligns each cell with the perfect one by its far atoms' core levels, and takes out the potential of a charged defect's images, as Kumagai and Oba's point charges (Phys. Rev. B 89, 195205) in the crystal's calculated static permittivity. Bader charges are from critic2, with the smooth valence density summed in the whole density's basins, so they can differ from all-electron ones. The warm-ups start from neutral atoms' density, which in a charged cell draws a harmless warning from VASP's mixer (BRMIX).", "definitions": "A positive shift is to a higher binding energy. It's that between two peaks of one sample, with one Fermi level, in the limit of few defects. A defect that moves the Fermi level also moves all the peaks together, which isn't counted. A charged defect's own potential is counted, with no screening by free carriers or by a nearby defect of the other sign. The initial-state part is from the Kohn–Sham core level in the ground state, and the screening part is the rest, which is negative where the electrons screen the hole better than at the reference. The final state is the one that an SCF with a closed shell reached, and there are no satellites, widths or intensities. Few atoms lie beside a dilute defect, so a shift doesn't show that its peak could be seen. A small v is a vacancy.", "lab_check": "This method missed its lab check, whose mark was a mean miss of 25%. On 36 shifts of a host's atom with one or two known bonds changed, r²SCAN's mean miss was 0.63 eV, or 56% of the measured shifts' mean size (59% in HSE06 and 52% in PBEsol). Of the 34 that were measured at 0.3 eV or more, it gave 33 the right sign and 1 almost no shift, but it gave the smaller shift of Si–H in silicon the wrong sign. All are lines of O, C, Si, Ge or As, so no metal's line was checked, and none was measured at a lone defect in a bulk crystal. They are of the same bond at a surface, at an interface or in a film, where its strain, screening and charge differ. Our shift was too large in 13 of the 14 where our defect was charged (mostly O–H), and too small in 15 of the 22 where it was neutral. On 6 shifts between two forms of a guest, mostly in heavily doped or implanted samples, r²SCAN's mean miss was 2.55 eV (89%), with every sign right. Most of that miss is from two shifts in SiO₂ between forms of opposite charge, which it made about 2.5 times too large.", "known_error": "In our tests in r²SCAN, a cell about twice as large moved 35 shifts at 16 charged defects by a mean 0.02 eV (1.5% of their mean size) and at most 0.08, and 12 shifts at 6 neutral ones by a mean 0.04 eV (6%) and at most 0.15, at a deep defect in silicon. A cutoff of 600 eV with harder PAW files for the light elements moved 20 shifts by a mean 0.01 eV (0.7%). Like atoms' core levels in the perfect cells differ by up to 0.04 eV, and mostly by under 0.01, so a shift of under 0.1 eV means little. Searching 61 defects again, with three times the random moves, found a lower state at 7 of their 183 stable charges (4%).", "notes": ["With one k-point, atoms that should be alike beside a deep defect in silicon can differ in their places and shifts, and the most shifted of them is the one given. This host's narrow gap probably gives it the same error.", "In our test on one pair of gas molecules, the frozen core of this PAW file for Mg made the Mg 2p shift 13% larger than all-electron ΔSCF's in PySCF.", "This PAW file for As freezes the shallow 3d shell that holds the hole, which can put its shifts off, above all beside O or F. "], "lines": [{"line": "Mg 2p", "atom": "Mg1", "which": "the defect's own Mg", "neighbours_in_r²SCAN": "3 As at 2.53 Å and 1 Se at 2.59 Å", "Bader_charge_in_r²SCAN_e": 1.54, "against": "the line of Mg_Ga(-1) in the same crystal", "shift_eV": {"r²SCAN": 0.66, "HSE06": 0.67, "PBEsol": 0.61}, "agreement_between_methods": "The three methods agree on the sign. They span 0.06 eV, or 9% of their mean size.", "parts_in_r²SCAN_eV": {"initial_state": 0.6, "screening": 0.06}, "alignment_and_images_included_in_r²SCAN_eV": 0.17, "reference_sites_in_r²SCAN": [{"neighbours": "4 As at 2.54 Å", "Bader_charge_e": 1.53}]}, {"line": "Se 3d", "atom": "Se2", "which": "the defect's own Se", "neighbours_in_r²SCAN": "3 Ga at 2.52 to 2.53 Å and 1 Mg at 2.59 Å", "Bader_charge_in_r²SCAN_e": -0.92, "against": "the line of Se_As(+1) in the same crystal", "shift_eV": {"r²SCAN": -0.39, "HSE06": -0.4, "PBEsol": -0.37}, "agreement_between_methods": "The three methods agree on the sign. They span 0.03 eV, or 8% of their mean size.", "parts_in_r²SCAN_eV": {"initial_state": -0.53, "screening": 0.14}, "alignment_and_images_included_in_r²SCAN_eV": -0.18, "reference_sites_in_r²SCAN": [{"neighbours": "4 Ga at 2.56 Å", "Bader_charge_e": -0.73}]}, {"line": "As 3d", "atom": "As8", "which": "the As whose bonds the defect changes most, or one of several such, which is on or near a site of its own, 2.5 Å from the nearest part of the defect", "neighbours_in_r²SCAN": "3 Ga at 2.42 to 2.43 Å and 1 Mg at 2.53 Å", "Bader_charge_in_r²SCAN_e": -0.94, "against": "the line of As in the perfect crystal", "shift_eV": {"r²SCAN": -0.43, "HSE06": -0.43, "PBEsol": -0.39}, "agreement_between_methods": "The three methods agree on the sign. They span 0.04 eV, or 10% of their mean size.", "parts_in_r²SCAN_eV": {"initial_state": -0.52, "screening": 0.09}, "alignment_and_images_included_in_r²SCAN_eV": -0.01, "reference_sites_in_r²SCAN": [{"neighbours": "4 Ga at 2.45 Å", "Bader_charge_e": -0.67}]}], "structure_in_r²SCAN": {"shape": "One Mg lies on a 4-fold site of Ga, with 3 As at 2.53 Å and 1 Se at 2.59 Å. One Se lies on a 4-fold site of As, with 3 Ga at 2.52 to 2.53 Å and 1 Mg at 2.59 Å. Those two atoms are 2.59 Å apart.", "largest_force_eV_per_Å": 0.01, "triplet_above_the_closed_shell_at_this_structure_and_k_point_eV": 1.54, "nearest_and_most_shifted_atoms": {"columns": "atom, x, y and z (Å from the defect's middle), Bader charge (e), and initial-state shift (eV; As 3d, Ga 2p, Mg 2p and Se 3d) from its own site in the perfect crystal, or for one of the defect's own atoms from its reference. The initial-state shifts of Ga are rough here, with the d shell frozen, which has moved them by up to 0.6 eV, or more than their size", "rows": ["Mg1 -0.746 0.747 0.748 +1.54 +0.60", "Se2 0.747 -0.747 -0.748 -0.92 -0.53", "Ga3 2.147 -2.147 0.817 +0.72 +0.38", "Ga4 2.147 0.819 -2.149 +0.72 +0.38", "Ga5 -0.819 -2.147 -2.149 +0.72 +0.38", "As6 0.701 2.219 2.215 -0.94 -0.52", "As7 -2.219 -0.701 2.215 -0.94 -0.52", "As8 -2.217 2.217 -0.702 -0.94 -0.52", "As9 0.665 -3.509 -3.510 -0.66 +0.10", "As10 3.509 -0.665 -3.510 -0.66 +0.10", "As11 3.510 -3.510 -0.664 -0.66 +0.10", "As12 0.633 -3.482 2.189 -0.67 +0.08", "As13 -2.190 -3.482 -0.634 -0.67 +0.08", "As14 3.482 -0.633 2.190 -0.67 +0.08", "As15 3.482 2.191 -0.634 -0.67 +0.08", "As16 -2.191 -0.632 -3.484 -0.67 +0.08", "Ga17 -0.738 3.601 3.600 +0.67 -0.11", "Ga18 -3.600 0.738 3.600 +0.67 -0.11"]}, "references": {"Mg_Ga(-1)": "One Mg lies on a 4-fold site of Ga, with 4 As at 2.54 Å.", "Se_As(+1)": "One Se lies on a 4-fold site of As, with 4 Ga at 2.56 Å."}, "primitive_cell_Å": ["2.8340 -2.8341 0.0000", "-2.8340 0.0000 -2.8340", "2.8340 2.8341 0.0000"], "supercell_matrix": [[3, 6, 3], [3, 0, 3], [3, 0, -3]], "nearest_image_Å": 17}, "run_times": ["r²SCAN relaxation in VASP, with core levels and a triplet's single point, 3 runs (216 atoms): 892 to 1,041 s each on 16 vCPUs (AMD EPYC, Intel Xeon).", "r²SCAN relaxation of the perfect cell in VASP, with core levels (216 atoms): 655 s on 16 vCPUs (AMD EPYC).", "r²SCAN single point in VASP, and its Bader charges in critic2, 4 runs (216 atoms): 850 to 1,053 s each on 16 vCPUs (AMD EPYC, Intel Xeon).", "r²SCAN single points without a core hole and with each, in VASP, from a semilocal warm-up, 4 runs (216 atoms): 1,046 to 1,416 s each on 16 vCPUs (AMD EPYC, Intel Xeon).", "HSE06 single point without a core hole, in VASP, from a semilocal warm-up, 4 runs (216 atoms): 1,531 to 2,547 s each on 16 vCPUs (AMD EPYC).", "HSE06 single point with a core hole, in VASP, from a semilocal warm-up, 6 runs (216 atoms): 1,583 to 2,858 s each on 16 vCPUs (AMD EPYC, Intel Xeon).", "PBEsol single points without a core hole and with each, in VASP, from a semilocal warm-up, 4 runs (216 atoms): 545 to 800 s each on 16 vCPUs (AMD EPYC, Intel Xeon).", "PBEsol single point without a core hole, in VASP, from a semilocal warm-up (216 atoms): 140 s on 16 vCPUs (Intel Xeon)."]}